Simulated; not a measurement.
{"formula": "K2SrP4O12", "space_group": "I-4", "property": "point defect", "of": {"defect": "F on O's site", "site": ["O", "8g", 0.1134, 0.6926, 0.0415]}, "method": {"name": "r²SCAN supercell at one k-point, searched from several starting structures in PBEsol, corrected for its size, and set against HSE06's band edges", "program": "VASP 6.6.1, with our DFT code for the band edges and the permittivity, and pydefect 0.10.1 for the correction", "known_error": "Twenty donors' levels were 0.15 eV from measured ones on average, but the seven deeper than 0.1 eV were 0.4 off and the worst 1.4; formation energies were 0.5 eV off for Schottky and Frenkel pairs, nearly all in halides, and a like calculation of neutral oxygen vacancies was 0.8 eV off."}, "notes": ["The remaining notes are on the crystal's structure and ground state.", "The gap in r²SCAN is typically 20 to 30% too narrow, by our tests."], "caution": "Some of these results are doubtful; see the notes after them.", "values": {"host_band_gap_eV": 7.64, "stable_charges": [1, -1], "transition_levels": [{"charges": "+1/-1", "above_valence_band_eV": 4.94, "below_conduction_band_eV": 2.7}], "formation_energy_with_fermi_level_at_valence_band_top_eV": {"+1": -2.95, "0": 2.46, "-1": 6.93}, "formation_energy_with_fermi_level_in_mid_gap_eV": 0.87, "growth_for_these_energies": {"favours_the_defect": "most", "chemical_potentials_from_elements_at_0_K_eV": {"F": -3.59, "O": -3.22}, "in_equilibrium_with": ["elemental P", "solid SrF₂ from the Materials Project", "solid KPF₆ from the Materials Project", "solid K₂P₂O₅F₂ from the Materials Project"]}, "capture_of_a_carrier": {"charge_before": -1, "captures": "hole", "zero_phonon_line_eV": 4.47, "relaxation_energy_eV": 2.67, "mean_phonon_energy_meV": 45, "huang_rhys_factor": 59.9, "classical_barrier_to_nonradiative_capture_eV": 0.3, "emission_peak_if_radiative_eV": 1.8, "emission_width_at_300_K_eV": 0.97}}, "structure": {"cell": {"a": 7.441, "c": 10.164}, "sites": [["K", "4e", 0, 0, 0.1737], ["Sr", "2c", 0, 0.5, 0.25], ["P", "8g", 0.1586, 0.2193, 0.5338], ["O", "8g", 0.0535, 0.8045, 0.5651], ["O", "8g", 0.1134, 0.6926, 0.0415], ["O", "8g", 0.1887, 0.7521, 0.3369]], "relaxed_in": "r²SCAN", "starting_structure": "a measured one from the Crystallography Open Database"}, "ground_state": {"method": "r²SCAN", "program": "our DFT code", "energy_above_hull_meV_per_atom": 0, "magnetic_order": "none"}, "notes_on_the_results": {"notes": ["Charges from +1 to −1 were calculated, in a supercell of 76 atoms whose images lie 10.5 Å apart. There, at one k-point, VASP relaxed eleven defect structures with PBEsol, and then, with r²SCAN, the best at each charge that the defect held. A relaxation stops, often at its first step in the second functional, once it is predicted to gain under 4 meV more in the first or 8 meV in the second, and that gain is counted. One that runs out of steps may have up to 50 meV left. The size correction (after Kumagai and Oba) uses a static permittivity of 5.5 to 6.1 by axis. Of three sites it is on the one that is lowest at a charge of +1, by 0.10 and 1.31 eV in PBEsol. Its other charges were started only there, and on another site its levels may differ.", "Aligned by the mean electrostatic potential, HSE06's valence-band top lies 0.84 eV below r²SCAN's, and its conduction-band bottom 0.27 eV above r²SCAN's, whose gap is 6.53 eV with the supercell's settings. Unless it is said below, a deep level stays put while those edges move, so its depth changes by that edge's shift.", "The level (+1/−1) takes more than one electron at once (negative U), and there the charge 0 lies 0.47 eV higher.", "At a charge of +1, it has 1 P at 1.56 Å, where O had 1 P at 1.48 Å. At a charge of −1, it has 1 P at 1.79 Å and 1 K at 2.65 Å, where O had 1 P at 1.48 Å, and lies 1.6 Å off the site.", "At a charge of −1 the defect can capture a hole from the valence-band top, which frees 4.47 eV. The atoms then move, by 5.9 amu^½ Å in mass-weighted distance, and give 2.67 eV to phonons, so the emission peaks at 1.80 eV. Of that relaxation, 0.46 eV is the correction for the cell's size, mostly for the ions' polarisation beyond it. The motion and its forces are only those within the cell. By the forces that set off that motion, the phonons' mean energy is 45 meV, and so the Huang–Rhys factor is 60. That makes the band 0.81 eV wide at half its height in the cold, and 0.97 eV at 300 K. The two states' parabolas cross 0.30 eV up, which is the classical barrier to capture without light. Any error in HSE06's gap passes into these energies. This capture is at the level (0/−1), 4.47 eV above the valence-band top and 3.18 eV below the conduction-band bottom. That isn't among the levels above, since the state at a charge of 0 misses being stable by 0.47 eV where it comes nearest. In that state, with one unpaired electron and 66% of the atoms' spin on one P and one F, it has 1 P at 1.71 Å, where O had 1 P at 1.48 Å, and lies 1.1 Å off the site. Stiff modes rule the phonons' mean energy, so the Huang–Rhys factor is a lower bound. The hole is taken from its band's edge, though by this method it first traps itself in this crystal, by 1.27 eV, which would lower the zero-phonon line by as much. In our tests in GaN, this method's emission peaks were 0.15 to 0.9 eV too low.", "F₂ and O₂ are taken as no richer than at 1000 K and 1 bar, and all else is at 0 K. With the Fermi level less than 2.95 eV above the valence-band top, or less than 0.71 eV below the conduction-band bottom, its energy is below zero, so it would form until it had pushed the Fermi level back.", "Only the nearest neighbours are listed, so longer bonds may be left out. HSE06 often makes so wide a gap too narrow, by a few tenths of an eV or, in the widest, by over 2 eV, so levels may lie further from one edge or both than is given, and one just inside the true gap may be missed. The edges' error also passes into the formation energies of charged states, and of those with a shallow or localised carrier."]}, "run_times": {"this_property": ["Our DFT code, r²SCAN single point (19 atoms, 45 k-points): 7 s on 4 vCPUs (Intel Xeon).", "Our DFT code, HSE06 single point with band energies (19 atoms, 16 k-points, bands at 1 k-point): 42 s on 16 vCPUs (Intel Xeon).", "Our DFT code, r²SCAN single point with band energies (19 atoms, 4×4×4 k-mesh, bands at 4 k-points): 13 s on 4 vCPUs (Intel Xeon).", "Our DFT code, r²SCAN DFPT Γ-point phonons, permittivity and Born charges with their ground state (19 atoms, 45 k-points): 7.2 min on 16 vCPUs (Intel Xeon).", "pydefect, finite-size charge corrections, 11 runs: 2 to 4 s each on 4 vCPUs (AMD EPYC), summing to 30 s.", "Its runs, timed or not, include those on the perfect crystal, and any on an element, but not those behind its hull of competing phases."]}}